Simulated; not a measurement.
{"material": "amorphous Sc₀.₆Y₀.₄O₁.₅ on monolayer MoS₂", "family": "amorphous insulators on monolayer channels", "design": {"channel": "MoS2", "host": "Sc", "guest": "Y", "share": 0.4, "nitrogen": 0}, "what": "one periodic stack of amorphous Sc₀.₆Y₀.₄O₁.₅ and monolayer MoS₂, with two interfaces", "formula": "Mo12Sc28Y18H8O73S24", "method": "A stack is periodic, with one perfect trigonal prismatic sheet of 12 formula units between the two faces of a film of the insulator. The film was melted and quenched alone by the learned potential PET-MAD, with every mass set to 25 u, and four hydrogens on each face, which extra anions balance (two H₂O in an oxide). Restraints kept it within 21 Å, the anions apart, and each hydrogen on an anion near its face. That potential, with D3's dispersion, laid the sheet on the film and set the stack's height. Then r²SCAN+rVV10 relaxed its atoms for up to about eight steps at Γ, and r²SCAN at one other k-point lined up the sheet and the film's middle by the potentials at their atoms. The insulator's edges are medians over 6 cells of the glass alone, which PET-MAD quenched and r²SCAN relaxed. They are from PBE0 with 1/ε∞ of exact exchange, in one snapshot of PET-MAD's zero-point and 300 K vibrations. The sheet is cut from the 2H crystal, as r²SCAN+rVV10 relaxes that. Its edges are the free sheet's in HSE06, each moved as spin–orbit coupling moves r²SCAN's. The code is our DFT code, but for the crystal, the spin–orbit shifts and the glass's ε∞, which are VASP's.", "check_against_measurements": {"summary": "This method failed its check, against 20 barriers for holes by photoemission on MoS₂ and WS₂ of one or more layers. A change of insulator was 1.31 eV off (root mean square), where 0.5 was allowed and predicting no change gives 1.28. The values were 1.0 eV off, and the worst, one each of TiO₂ and ZnO, 2.5 eV. Three changes of channel on silica were 0.95 eV off, against 0.57. Six conduction edges by internal photoemission were from 0.4 eV too low to 1.4 eV too high. These figures are from before hydrogen was tethered to the anions in the melt. The channel's gap, which the barrier for electrons subtracts, is unchecked, as are the density, the permittivity and the bonds.", "properties": {}}, "caveats": ["The barriers rest on the dipoles of the film's faces, which the potential and the assumed amount of hydrogen set, and the standard errors leave that out. The potential feels no long-range field, and nothing keeps a film unpolarised. So a stack's barriers are for the film's middle, between faces whose own can differ by 2 eV. An insulator that is grown on a sheet may meet it quite differently, and its screening of the sheet's gap isn't included.", "A stack has a gap if r²SCAN gives it over 0.3 eV at its one k-point. The others are averaged in, and the mean is unsound if they are the majority.", "By our own rule, a cell is partly crystallised if its cations' strongest Bragg peak is over half a perfect crystal's. Glassy ones have 0.15 to 0.4 of it, and some lie between.", "The hybrid's gaps of these glasses can miss those of real films by about 2 eV either way. Silica's is 9.9 eV against a measured 8.9 (Afanas'ev and Stesmans, 2000).", "The quick quench leaves defects in some films, such as molecules of water, or silicon with under four anions."], "this_stack": {"electron_barrier_ev": 3.285, "hole_barrier_ev": 0.441, "r2scan_gap_at_one_k_point_ev": 1.468}, "mean_of_all_stacks": {"electron_barrier_ev": 3.191, "hole_barrier_ev": 0.532, "percent_with_a_gap": 100.0}, "partly_crystallised": false, "strongest_bragg_peak_of_the_cations": 0.421, "closest_pair_across_without_hydrogen": {"atoms": "S–O", "angstrom": 2.72}, "hydrogens_on_no_anion": 0, "oxygens_with_two_or_more_hydrogens": 0, "quench_ps": 14.4, "structure_from_learned_potential": {"lattice_angstrom": [[11.0, 0.0, 0.0], [-5.5, 9.526, 0.0], [0.0, 0.0, 22.971]], "sites_fractional": [["Mo", 0.1715, 0.6691, 0.0454], ["S", 0.8402, 0.3369, 0.9785], ["S", 0.8365, 0.3366, 0.1132], ["Mo", 0.338, 0.0022, 0.0448], ["S", 0.0041, 0.67, 0.9771], ["S", 0.0013, 0.6703, 0.1109], ["Mo", 0.1711, 0.1692, 0.0452], ["S", 0.8357, 0.8366, 0.9772], ["S", 0.8373, 0.8354, 0.1132], ["Mo", 0.3379, 0.5037, 0.0467], ["S", 0.0031, 0.1695, 0.9787], ["S", 0.0044, 0.1704, 0.1128], ["Mo", 0.5044, 0.8361, 0.0453], ["S", 0.1724, 0.5026, 0.9788], ["S", 0.1721, 0.5047, 0.1143], ["Mo", 0.5031, 0.3352, 0.0451], ["S", 0.171, 0.0024, 0.9768], ["S", 0.1709, 0.0022, 0.112], ["Mo", 0.67, 0.6699, 0.0451], ["S", 0.3369, 0.338, 0.9785], ["S", 0.3374, 0.3358, 0.1138], ["Mo", 0.8367, 0.0022, 0.046], ["S", 0.5022, 0.6688, 0.9778], ["S", 0.5055, 0.6711, 0.1138], ["Mo", 0.6708, 0.1696, 0.0455], ["S", 0.3375, 0.8347, 0.9775], ["S", 0.3384, 0.8366, 0.1127], ["Mo", 0.8367, 0.5021, 0.0444], ["S", 0.5043, 0.1696, 0.9773], ["S", 0.504, 0.1698, 0.113], ["Mo", 0.003, 0.8372, 0.0442], ["S", 0.6701, 0.5023, 0.977], ["S", 0.671, 0.5023, 0.1115], ["Mo", 0.0057, 0.3378, 0.0464], ["S", 0.6722, 0.0038, 0.9778], ["S", 0.6706, 0.0033, 0.1132], ["O", 0.3458, 0.8743, 0.4695], ["O", 0.6091, 0.4566, 0.5428], ["O", 0.6399, 0.1447, 0.2642], ["Y", 0.4466, 0.4075, 0.3993], ["O", 0.703, 0.5709, 0.8235], ["Sc", 0.3274, 0.8888, 0.688], ["O", 0.6435, 0.8587, 0.8316], ["Sc", 0.2473, 0.565, 0.3545], ["Y", 0.1806, 0.9303, 0.3182], ["O", 0.2628, 0.9954, 0.7354], ["O", 0.0746, 0.0908, 0.6267], ["Sc", 0.1046, 0.7072, 0.4305], ["O", 0.3916, 0.987, 0.347], ["O", 0.7807, 0.0788, 0.7601], ["O", 0.3184, 0.143, 0.2541], ["Sc", 0.0442, 0.92, 0.5881], ["Y", 0.9526, 0.6681, 0.6962], ["Sc", 0.3944, 0.7175, 0.4651], ["Sc", 0.8426, 0.741, 0.396], ["Sc", 0.8534, 0.1885, 0.391], ["O", 0.1929, 0.2646, 0.527], ["O", 0.9217, 0.1732, 0.3101], ["Sc", 0.2754, 0.8674, 0.5505], ["Sc", 0.1632, 0.3883, 0.4698], ["O", 0.4478, 0.7059, 0.3826], ["Sc", 0.8967, 0.9715, 0.3078], ["O", 0.3621, 0.2031, 0.4505], ["O", 0.0226, 0.3803, 0.5362], ["Sc", 0.5892, 0.8721, 0.7412], ["O", 0.4109, 0.4064, 0.3037], ["O", 0.6164, 0.6955, 0.7409], ["O", 0.0826, 0.868, 0.4124], ["O", 0.444, 0.9471, 0.6125], ["O", 0.9289, 0.3877, 0.3654], ["O", 0.432, 0.2739, 0.6387], ["O", 0.4997, 0.607, 0.6181], ["O", 0.6963, 0.8644, 0.2854], ["O", 0.2277, 0.0169, 0.5425], ["O", 0.5581, 0.2926, 0.365], ["O", 0.9218, 0.7891, 0.3097], ["O", 0.286, 0.6759, 0.565], ["O", 0.6523, 0.016, 0.4031], ["Sc", 0.7052, 0.7213, 0.659], ["O", 0.1551, 0.6906, 0.3355], ["Sc", 0.1826, 0.3028, 0.7994], ["O", 0.2618, 0.1892, 0.85], ["O", 0.3871, 0.7008, 0.2714], ["O", 0.0776, 0.5373, 0.6597], ["O", 0.1915, 0.5804, 0.4415], ["Sc", 0.9345, 0.3559, 0.6917], ["O", 0.7829, 0.436, 0.2926], ["O", 0.1407, 0.8149, 0.6373], ["O", 0.8504, 0.7356, 0.5981], ["O", 0.7399, 0.7141, 0.4812], ["O", 0.991, 0.521, 0.2203], ["O", 0.5586, 0.7968, 0.5245], ["Y", 0.4933, 0.1019, 0.4235], ["Y", 0.7577, 0.9354, 0.4769], ["Sc", 0.4757, 0.7782, 0.6065], ["Y", 0.1095, 0.0713, 0.4441], ["Sc", 0.9933, 0.1701, 0.562], ["O", 0.1259, 0.0883, 0.348], ["O", 0.0628, 0.5338, 0.8749], ["Y", 0.1814, 0.2621, 0.2922], ["Y", 0.1305, 0.9725, 0.8109], ["O", 0.1348, 0.1321, 0.7534], ["O", 0.2263, 0.3752, 0.3868], ["Sc", 0.6474, 0.3724, 0.6201], ["O", 0.9801, 0.1923, 0.4525], ["Sc", 0.7957, 0.772, 0.7963], ["Sc", 0.1877, 0.6465, 0.2487], ["Y", 0.9473, 0.0724, 0.7016], ["Sc", 0.8001, 0.294, 0.5208], ["O", 0.0652, 0.7163, 0.5229], ["Y", 0.8407, 0.0902, 0.8527], ["Y", 0.8749, 0.6296, 0.2424], ["O", 0.3617, 0.4154, 0.7434], ["O", 0.8866, 0.5917, 0.4356], ["Y", 0.2836, 0.5081, 0.6794], ["Y", 0.372, 0.2422, 0.5458], ["O", 0.66, 0.5806, 0.3667], ["Sc", 0.923, 0.3583, 0.2798], ["O", 0.1439, 0.4471, 0.2803], ["Y", 0.5629, 0.6355, 0.2867], ["O", 0.0339, 0.2756, 0.85], ["Y", 0.5493, 0.3131, 0.2712], ["O", 0.6137, 0.2107, 0.5631], ["O", 0.1451, 0.8125, 0.2314], ["O", 0.8694, 0.4454, 0.7516], ["O", 0.852, 0.473, 0.5751], ["Sc", 0.6737, 0.0944, 0.6168], ["Sc", 0.7678, 0.4263, 0.3808], ["O", 0.0374, 0.0557, 0.2368], ["O", 0.5085, 0.2817, 0.7603], ["Sc", 0.0724, 0.5626, 0.5734], ["Y", 0.8846, 0.5246, 0.837], ["Sc", 0.3331, 0.1991, 0.7138], ["Y", 0.6488, 0.2016, 0.7616], ["O", 0.7093, 0.2557, 0.6709], ["O", 0.7763, 0.1014, 0.54], ["O", 0.7298, 0.273, 0.4422], ["O", 0.0935, 0.3398, 0.7244], ["O", 0.8643, 0.9338, 0.3971], ["O", 0.9565, 0.9828, 0.523], ["O", 0.8844, 0.8409, 0.7107], ["Y", 0.5338, 0.9107, 0.3196], ["Sc", 0.5605, 0.6054, 0.5301], ["O", 0.9292, 0.9525, 0.8351], ["Sc", 0.5743, 0.4878, 0.7555], ["O", 0.6681, 0.9005, 0.6539], ["O", 0.5013, 0.9883, 0.7401], ["O", 0.7375, 0.2504, 0.8529], ["O", 0.8954, 0.1915, 0.6378], ["O", 0.9834, 0.736, 0.7912], ["O", 0.3812, 0.7304, 0.6954], ["O", 0.7098, 0.5391, 0.684], ["O", 0.3983, 0.5167, 0.4792], ["Sc", 0.8388, 0.6214, 0.5244], ["O", 0.6502, 0.5421, 0.2314], ["H", 0.1684, 0.8675, 0.1964], ["H", 0.2736, 0.1105, 0.2169], ["H", 0.9934, 0.0533, 0.2004], ["H", 0.6532, 0.1159, 0.2262], ["H", 0.3093, 0.2202, 0.8866], ["H", 0.0598, 0.4437, 0.8697], ["H", 0.5757, 0.7898, 0.8578], ["H", 0.6733, 0.2319, 0.8848]]}, "structure_after_r2scan": {"lattice_angstrom": [[11.0, 0.0, 0.0], [-5.5, 9.526, 0.0], [0.0, 0.0, 22.971]], "sites_fractional": [["Mo", 0.2364, 0.683, 0.0417], ["S", 0.9031, 0.3482, 0.9746], ["S", 0.9034, 0.3495, 0.1111], ["Mo", 0.4023, 0.0148, 0.0429], ["S", 0.0695, 0.6843, 0.9741], ["S", 0.0695, 0.6812, 0.1094], ["Mo", 0.2367, 0.1832, 0.043], ["S", 0.9021, 0.8488, 0.9755], ["S", 0.902, 0.8474, 0.1119], ["Mo", 0.4026, 0.5164, 0.0434], ["S", 0.0699, 0.1817, 0.975], ["S", 0.0714, 0.1854, 0.1104], ["Mo", 0.5687, 0.8485, 0.0431], ["S", 0.2361, 0.5157, 0.9741], ["S", 0.2351, 0.5168, 0.1108], ["Mo", 0.5701, 0.3498, 0.0435], ["S", 0.2352, 0.0149, 0.9748], ["S", 0.2361, 0.0157, 0.1107], ["Mo", 0.736, 0.6821, 0.0431], ["S", 0.4039, 0.3505, 0.9756], ["S", 0.4034, 0.3501, 0.1116], ["Mo", 0.9037, 0.016, 0.0438], ["S", 0.5691, 0.6822, 0.9751], ["S", 0.5695, 0.6827, 0.1115], ["Mo", 0.7368, 0.1837, 0.0436], ["S", 0.4035, 0.8496, 0.9742], ["S", 0.402, 0.8484, 0.111], ["Mo", 0.9041, 0.5151, 0.042], ["S", 0.5687, 0.1828, 0.976], ["S", 0.5684, 0.1821, 0.1114], ["Mo", 0.0687, 0.8487, 0.0432], ["S", 0.7365, 0.5155, 0.9745], ["S", 0.7395, 0.5163, 0.1107], ["Mo", 0.0693, 0.3495, 0.0423], ["S", 0.737, 0.0166, 0.976], ["S", 0.7356, 0.016, 0.1116], ["O", 0.3115, 0.8556, 0.4664], ["O", 0.5884, 0.4508, 0.5433], ["O", 0.6779, 0.2159, 0.2487], ["Y", 0.4226, 0.4102, 0.3988], ["O", 0.6963, 0.5677, 0.8257], ["Sc", 0.3143, 0.8896, 0.6868], ["O", 0.6102, 0.875, 0.8332], ["Sc", 0.164, 0.5183, 0.3643], ["Y", 0.1607, 0.9283, 0.319], ["O", 0.2636, 0.9963, 0.7421], ["O", 0.0492, 0.0758, 0.6275], ["Sc", 0.0903, 0.7168, 0.4351], ["O", 0.3809, 0.993, 0.3431], ["O", 0.7687, 0.0804, 0.7606], ["O", 0.3041, 0.1446, 0.2532], ["Sc", 0.0259, 0.9105, 0.5859], ["Y", 0.9382, 0.6641, 0.6939], ["Sc", 0.3562, 0.6942, 0.4681], ["Sc", 0.8128, 0.7361, 0.3944], ["Sc", 0.8278, 0.1754, 0.391], ["O", 0.1657, 0.2443, 0.5279], ["O", 0.8951, 0.1673, 0.3089], ["Sc", 0.2577, 0.862, 0.5507], ["Sc", 0.1341, 0.3711, 0.4768], ["O", 0.3828, 0.6671, 0.3827], ["Sc", 0.8692, 0.966, 0.3071], ["O", 0.3424, 0.2003, 0.4493], ["O", 0.9998, 0.3611, 0.5445], ["Sc", 0.5728, 0.8719, 0.7406], ["O", 0.3874, 0.4006, 0.3036], ["O", 0.6061, 0.6977, 0.7451], ["O", 0.0664, 0.8714, 0.4117], ["O", 0.4245, 0.9383, 0.609], ["O", 0.9244, 0.3865, 0.3669], ["O", 0.4147, 0.2673, 0.6401], ["O", 0.4801, 0.602, 0.6202], ["O", 0.6635, 0.8566, 0.2917], ["O", 0.2134, 0.0121, 0.5431], ["O", 0.5482, 0.3016, 0.3683], ["O", 0.9016, 0.7896, 0.3094], ["O", 0.2666, 0.6686, 0.5651], ["O", 0.623, 0.0015, 0.4064], ["Sc", 0.6883, 0.7165, 0.6606], ["O", 0.1396, 0.6892, 0.3379], ["Sc", 0.169, 0.3003, 0.7989], ["O", 0.2504, 0.1885, 0.8505], ["O", 0.3752, 0.7079, 0.2575], ["O", 0.0618, 0.5367, 0.6577], ["O", 0.1442, 0.5592, 0.4524], ["Sc", 0.9244, 0.3534, 0.6903], ["O", 0.7755, 0.4527, 0.2995], ["O", 0.1276, 0.8169, 0.639], ["O", 0.8328, 0.7248, 0.6006], ["O", 0.7143, 0.7065, 0.4816], ["O", 0.972, 0.5201, 0.2195], ["O", 0.5303, 0.7839, 0.5227], ["Y", 0.4755, 0.1038, 0.4217], ["Y", 0.7338, 0.9282, 0.4789], ["Sc", 0.4608, 0.7754, 0.6047], ["Y", 0.087, 0.0711, 0.4425], ["Sc", 0.966, 0.1528, 0.5658], ["O", 0.0994, 0.0809, 0.3455], ["O", 0.057, 0.534, 0.8781], ["Y", 0.1587, 0.2555, 0.2913], ["Y", 0.1193, 0.9706, 0.8115], ["O", 0.1225, 0.1277, 0.7535], ["O", 0.1887, 0.3513, 0.3917], ["Sc", 0.6302, 0.3709, 0.6199], ["O", 0.9441, 0.1818, 0.4572], ["Sc", 0.7909, 0.7669, 0.7953], ["Sc", 0.1724, 0.6439, 0.2524], ["Y", 0.9313, 0.0641, 0.7035], ["Sc", 0.7778, 0.2764, 0.5236], ["O", 0.0435, 0.7177, 0.5257], ["Y", 0.8253, 0.0892, 0.8509], ["Y", 0.8576, 0.6306, 0.2435], ["O", 0.3495, 0.4147, 0.745], ["O", 0.8668, 0.5948, 0.4353], ["Y", 0.2722, 0.5117, 0.6813], ["Y", 0.3534, 0.2353, 0.5454], ["O", 0.6261, 0.5921, 0.3642], ["Sc", 0.8936, 0.3537, 0.2772], ["O", 0.1219, 0.4422, 0.2812], ["Y", 0.5309, 0.6264, 0.2804], ["O", 0.022, 0.2723, 0.8521], ["Y", 0.538, 0.3192, 0.274], ["O", 0.5936, 0.2047, 0.566], ["O", 0.1247, 0.8094, 0.2323], ["O", 0.8605, 0.4424, 0.7525], ["O", 0.8324, 0.465, 0.5714], ["Sc", 0.6487, 0.0885, 0.6248], ["Sc", 0.7609, 0.4232, 0.3855], ["O", 0.012, 0.0522, 0.2342], ["O", 0.4987, 0.283, 0.7638], ["Sc", 0.0519, 0.5534, 0.5706], ["Y", 0.8769, 0.5233, 0.8363], ["Sc", 0.3241, 0.1985, 0.7167], ["Y", 0.6449, 0.2111, 0.7604], ["O", 0.7053, 0.2689, 0.6705], ["O", 0.7475, 0.0837, 0.5461], ["O", 0.7145, 0.2622, 0.4426], ["O", 0.083, 0.3395, 0.7252], ["O", 0.8431, 0.9342, 0.3971], ["O", 0.9346, 0.9709, 0.5225], ["O", 0.8712, 0.8338, 0.7115], ["Y", 0.4816, 0.865, 0.3319], ["Sc", 0.5367, 0.597, 0.531], ["O", 0.9112, 0.9482, 0.8349], ["Sc", 0.561, 0.4875, 0.7586], ["O", 0.6508, 0.8894, 0.6548], ["O", 0.5149, 0.0111, 0.7183], ["O", 0.7324, 0.2577, 0.8539], ["O", 0.8732, 0.1793, 0.6423], ["O", 0.9736, 0.7344, 0.7917], ["O", 0.3663, 0.7334, 0.6997], ["O", 0.6923, 0.5348, 0.6868], ["O", 0.3686, 0.5034, 0.4827], ["Sc", 0.8166, 0.6157, 0.5242], ["O", 0.6299, 0.5347, 0.2282], ["H", 0.1579, 0.8733, 0.1998], ["H", 0.2608, 0.1094, 0.2158], ["H", 0.9649, 0.0559, 0.1996], ["H", 0.6556, 0.1268, 0.2319], ["H", 0.3229, 0.2312, 0.8794], ["H", 0.0541, 0.4441, 0.8717], ["H", 0.5483, 0.7974, 0.8577], ["H", 0.6626, 0.2354, 0.8838]]}, "definitions": "The barrier for holes is the channel's valence edge less the insulator's, and that for electrons is the insulator's conduction edge less the channel's. By our own rule, the glass's valence edge passes over one filled level for every 20 anions, which in oxides usually puts it 0.2 to 0.7 eV under the highest, and with nitrogen can put it further. Its conduction edge passes over up to as many empty levels that are spread over fewer than ten atoms.", "run_times": ["r²SCAN and HSE06 on the channel in our DFT code, 2 runs (3 to 12 atoms): 8 to 30 s each on 16 vCPUs (AMD EPYC, Intel Xeon).", "melt, quench and vibrations of the glass with PET-MAD, 6 runs (100 atoms): 2,386 to 2,491 s each on 4 vCPUs (AMD EPYC).", "r²SCAN relaxation of the glass in our DFT code, 6 runs (100 atoms): 140 to 402 s each on 16 vCPUs (AMD EPYC, Intel Xeon).", "levels of the glass in our DFT code, once with HSE06 and twice with dielectric-dependent PBE0, 6 runs (100 atoms): 221 to 456 s each on 16 vCPUs (AMD EPYC, Intel Xeon).", "melt and quench of the film with PET-MAD, 16 runs (127 atoms): 1,159 to 7,554 s each on 4 vCPUs (AMD EPYC, Intel Xeon).", "relaxation of the sheet on the film with PET-MAD and D3, 16 runs (163 atoms): 347 to 991 s each on 4 vCPUs (AMD EPYC, Intel Xeon).", "r²SCAN+rVV10 relaxation of the stack in our DFT code, 16 runs (163 atoms): 68 to 150 s each on 16 vCPUs (AMD EPYC, Intel Xeon)."]}